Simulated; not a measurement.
{"title": "F₂ breaking its F–F bond, on bare tetragonal SrTiO₃(001), TiO₂-ended", "sort": "an etchant's dissociation", "process": "chemical etching, by neutral molecules or atoms in a vacuum, with no ions, light or solvent", "equation": "the surface + F₂(g) → F (on 1 O and 1 Ti) + F (on 1 Ti)", "notation": "A star marks an atom that is bound to the rest of the solid, a dot a dangling bond, and (g) one molecule or atom in the gas.", "surface": "bare tetragonal SrTiO₃(001), TiO₂-ended.", "molecules": ["F₂, fluorine"], "series": [{"series": "A molecule breaks one of its bonds on a bare surface (the surface: bare tetragonal SrTiO₃(001), TiO₂-ended)", "what_changes": "the etchant", "here": "F₂"}, {"series": "A molecule breaks one of its bonds on a bare surface (the etchant: F₂)", "what_changes": "the surface and its site", "here": "bare tetragonal SrTiO₃(001), TiO₂-ended"}], "method": {"slab": "The slab was cut from the bulk crystal, with 5 planes, of which the lowest 2 are held. Its back is bare and relaxed. For this record DFT relaxed all but the 40 held atoms of the slab's 104 (Sr₁₆Ti₂₄O₆₄), in a periodic cell of 11.00 by 11.00 Å at 90° (1.21 nm²) that is 25 Å high.", "dft": "Plane-wave PAW DFT, with a cutoff of 570 eV (around which the plane waves fade out), a 2×2 mesh of k-points shifted from Γ by 0.5 and 0.5 of a step, Gaussian smearing of 0.01 eV and a dipole correction. Each gas is one molecule in a box, at the same cutoff. Structures were converged on r²SCAN+rVV10's own forces, to 0.03 eV/Å unless a doubt says otherwise, by our optimiser, in which a learned potential only chooses the next point. Each energy is then a single point with a search for lower electronic states, magnetic ones included. The values in HSE06-D3(BJ), rev-vdW-DF2, RPBE and ωB97M-V are such single points on r²SCAN+rVV10's structures, and not those methods' own minima or saddles. RPBE has no dispersion term, so can put a state that dispersion binds, as it does a large adsorbed molecule, far too high.", "search": "Paths were searched with the potential PET-MAD (PET-MAD-S 1.6, learned from r²SCAN without spin), with D3(BJ) added. From 2 choices of reacting atoms it relaxed 80 poses with the bonds half made, tried to climb from 16 of them to saddles, and drove the bonds from 10 other starts, and found 10 paths, repeats included. One of the lowest paths was then tried in DFT. A lower path, or another reaction altogether, may exist. Any barrier between the gas and the path's start wasn't searched for in DFT. Beside those counts, a second search from 40 new starts, with another learned potential, offered DFT no further path. The lowest product was sought from poses of the whole gas, and then by 424 relaxations in another learned potential, with the fragments set down at random sites or as in like cases' products. DFT relaxed 4 of the forms that those searches gave. The times that are listed leave out those searches' runs on the potentials.", "zero_point_terms": "They are harmonic, from the vibrations of 11 atoms at and around the reacting bonds, with all the others held."}, "known_errors": ["This sort of step hasn't been checked against measurements. Where 17 saddles from the same search were set against experiments, mostly for small molecules on silicon and metals, r²SCAN+rVV10's energy from the gas was off by 0.38 eV on average (70% of their mean size), and too low in 16.", "In a random 44 steps with a whole barrier, a harder search from another seed moved that by a mean 0.04 eV (3%), and lowered no highest saddle by over 0.05 eV, but in two it found only a barrier 0.3 or 0.5 eV (5 or 48%) higher. Of eight with a partial or stray path, it lowered one by 1.05 eV (75% of those barriers' mean). Of 11 with no barrier, it gave a saddle in one. ", "Energies are electronic ones, extrapolated to no smearing, with no zero-point, thermal or entropy terms and no spin–orbit coupling. They hold for this slab and coverage, and the slab's size wasn't varied for this case."], "doubts": ["This slab is the plain cut of the crystal's low-temperature form, and leaves out any reconstruction of the real face.", "Some of these results are doubtful; see the notes after them."], "reacting_bonds": {"mechanism_searched": "One F–F bond parts. The halves were drawn towards open atoms of the surface, but are free to end anywhere, or to part further.", "site_and_mechanism": "with F drawn to Ti and F to O", "bonds_to_break": ["F105–F106"], "pairs_that_the_search_drew_together": ["Ti81–F105", "O89–F106"]}, "outcome": "No barrier was found along this path. DFT followed it downhill to the reacted state. It starts 0.14 eV below the reactants apart, with the gas's nearest atom 3.0 Å from one of the surface's. The lowest product found is 2 F (each on 1 Ti). The product's fragments have taken electrons from the slab's valence band, which all but closes its gap. Semilocal DFT tends to spread such holes out, and so probably puts this product too low. ", "values": [{"quantity": "barrier from the path's start to its end", "definition": "No saddle was found, in r²SCAN+rVV10. The other methods didn't test that.", "eV": {"r²SCAN+rVV10": 0.0}}, {"quantity": "reaction energy", "definition": "The energy of the path's end less that of the reactants apart. It's negative where the step releases energy. The product is the minimum in which this path ends, and may not be the lowest.", "eV": {"r²SCAN+rVV10": -3.38, "HSE06-D3(BJ)": -3.2, "rev-vdW-DF2": -3.1, "RPBE": -2.55, "ωB97M-V": -3.35}, "agreement": "The slab's 4 methods with dispersion agree on the sign, and span 0.28 eV, or 8% of r²SCAN+rVV10's value. RPBE, without dispersion, has the same sign as r²SCAN+rVV10.", "zero_point_term_to_add_eV": {"r²SCAN+rVV10": 0.06}}, {"quantity": "reaction energy to the lowest product found", "definition": "The energy of the same bond's splitting, to the lowest product of a separate search over sites and conformers, which a learned potential proposed and DFT relaxed. No path to that product was calculated. This case's series take this value. In it F105 is bonded to Ti81; F106 is bonded to Ti85.", "eV": {"r²SCAN+rVV10": -4.89, "HSE06-D3(BJ)": -3.34, "rev-vdW-DF2": -5.05, "RPBE": -4.78}, "agreement": "The slab's 3 methods with dispersion agree on the sign, and span 1.71 eV, or 35% of r²SCAN+rVV10's value. RPBE, without dispersion, has the same sign as r²SCAN+rVV10."}], "states": {"about": "All of these are r²SCAN+rVV10's, unless a key names another method. An atom's number is its place in the cell, and a bonded neighbour is any atom within about 1.3 times the sum of the covalent radii, which at a saddle can be a mere contact. Energies count from the surface before the step, with any arriving gas far away. A slab's gap and edges are those of the whole thin slab at its k-points, surface states and underside included, so they aren't the material's own. Those points omit Γ, so they can overstate even the slab's gap, and serve only to compare states. Where a molecule has no bound empty level, its LUMO is a state of its box. The dipole is the whole cell's, and is positive where its positive end is on top.", "in_order": [{"state": "the surface before the step", "is": "a minimum", "bonded_neighbours_Å": {"Ti81": "O89 1.85, O77 1.85, O101 1.86, O97 2.04, O93 2.05", "O89": "Ti81 1.85, Ti85 2.05, Sr65 2.65, Sr69 2.70"}, "bader_charges_e": {"Ti81": 2.29, "O89": -1.25}, "gap_eV": {"r²SCAN+rVV10": 1.88, "HSE06-D3(BJ)": 3.03}, "band_edges_from_the_vacuum_eV": {"r²SCAN+rVV10": {"highest_filled": -5.64, "lowest_empty": -3.76}, "HSE06-D3(BJ)": {"highest_filled": -6.31, "lowest_empty": -3.28}}, "dipole_e_Å": 0.0}, {"state": "the arriving gas", "is": "a molecule of F₂", "lengths_Å": {"F105–F106": 1.4}, "bonded_neighbours_Å": {"F105": "F106 1.40", "F106": "F105 1.40"}, "bader_charges_e": {"F105": 0.0, "F106": 0.0}, "homo_lumo_gap_eV": {"r²SCAN+rVV10": 4.73, "HSE06-D3(BJ)": 7.19}}, {"state": "the path's start", "is": "no minimum, but the point from which DFT's free relaxation began, as the potential's search placed it", "energy_eV": -0.14, "lengths_Å": {"F105–F106": 1.41, "Ti81–F105": 4.42, "O89–F106": 3.0}}, {"state": "the path's end", "is": "a minimum", "energy_eV": -3.38, "lengths_Å": {"F105–F106": 2.74, "Ti81–F105": 1.78, "O89–F106": 1.48}, "bonded_neighbours_Å": {"Ti81": "F105 1.78, O93 1.82, O101 1.85, O97 2.11, O89 2.15, O77 2.17", "O89": "F106 1.48, Ti81 2.15, Ti85 2.21, Sr65 2.68, Sr69 2.72", "F105": "Ti81 1.78", "F106": "O89 1.48, Ti85 2.15"}, "bader_charges_e": {"Ti81": 2.36, "O89": -0.54, "F105": -0.64, "F106": -0.26, "sum over the atoms from the gas": -0.9}, "gap_eV": {"r²SCAN+rVV10": 1.79, "HSE06-D3(BJ)": 3.02}, "dipole_e_Å": -0.29, "other_bonds_since_the_reactants": "Ti85–F106 formed"}]}, "structures": {"about": "Positions in Å of the reacting groups and the atoms that hold them, with the vacuum along +z. The minima and saddles are r²SCAN+rVV10's. The slab is periodic in its plane, so two bonded atoms may be printed a cell apart.", "the path's start": "Sr65 2.72 -0.02 11.96; Sr69 -0.03 2.73 11.96; O77 2.74 2.73 11.86; Ti81 2.67 2.74 13.72; Ti85 -0.08 0.00 13.71; O89 1.42 1.39 13.84; O93 4.19 4.12 13.77; O97 4.17 1.36 13.79; O101 1.43 4.13 13.78; F105 2.38 2.10 18.07; F106 1.94 1.75 16.78", "the path's end": "Sr65 2.74 0.00 11.94; Sr69 0.00 2.75 11.97; O77 2.66 2.64 11.88; Ti81 2.87 3.00 14.01; Ti85 -0.16 -0.09 13.70; O89 1.46 1.40 13.83; O93 4.22 4.17 13.63; O97 4.20 1.39 13.73; O101 1.46 4.17 13.74; F105 2.89 2.86 15.78; F106 1.02 0.95 15.17"}, "notes_on_the_results": {"doubts": ["The program warned of the electronic state or energy of the lowest product (unconfirmed state).", "The program warned of the lowest product in rev-vdW-DF2 (unconfirmed state).", "The program warned of the lowest product in RPBE (unconfirmed state).", "The program warned of the lowest product in HSE06-D3(BJ) (excitonic instability, unstable filling)."]}, "run_times": ["search for the step's paths with the learned potential PET-MAD and D3(BJ) (106 atoms): 1,685 s on 16 vCPUs (AMD EPYC).", "starts for a second search with the learned potential PET-MAD and D3(BJ) (106 atoms): 307 s on 8 vCPUs (Intel Xeon).", "searches for saddles and their ends with a learned potential, and not DFT (106 atoms): 25 s on one shared H100.", "r²SCAN+rVV10 relaxation, with the learned potential PET-MAD choosing the steps, 9 runs (104 to 106 atoms): 133 to 1,506 s each on 16 vCPUs (AMD EPYC 9755, Intel Xeon 6975P-C, Intel Xeon Platinum 8488C).", "r²SCAN+rVV10 single point, with a search for lower electronic states, 11 runs (104 to 106 atoms): 248 to 2,549 s each on 16 vCPUs (AMD EPYC, AMD EPYC 9755, Intel Xeon, Intel Xeon 6975P-C, Intel Xeon Platinum 8488C).", "r²SCAN+rVV10 relaxation of a molecule in the DFT code, with the learned potential PET-MAD choosing the steps (2 atoms): 16 s on 8 vCPUs (AMD EPYC).", "r²SCAN+rVV10 single point of a molecule in the DFT code, with a search for lower electronic states (2 atoms): 18 s on 8 vCPUs (AMD EPYC).", "r²SCAN+rVV10 search for saddles and their ends in the DFT code, with the learned potential PET-MAD choosing the steps (106 atoms): 723 s on 16 vCPUs (Intel Xeon).", "rev-vdW-DF2 single point, with a search for lower electronic states, 3 runs (104 to 106 atoms): 142 to 1,284 s each on 16 vCPUs (AMD EPYC, AMD EPYC 9755, Intel Xeon).", "RPBE single point, with a search for lower electronic states, 3 runs (104 to 106 atoms): 111 to 819 s each on 16 vCPUs (AMD EPYC, Intel Xeon, Intel Xeon 6975P-C).", "HSE06-D3(BJ) single point, with a search for lower electronic states (106 atoms): 119 s on one H100.", "rev-vdW-DF2 single point of a molecule in the DFT code, with a search for lower electronic states (2 atoms): 8 s on 8 vCPUs (AMD EPYC).", "RPBE single point of a molecule in the DFT code, with a search for lower electronic states (2 atoms): 5 s on 8 vCPUs (AMD EPYC).", "HSE06-D3(BJ) single point of a molecule in the DFT code, with a search for lower electronic states (2 atoms): 14 s on 8 vCPUs (AMD EPYC).", "ωB97M-V single point of a molecule in the DFT code, with a search for lower electronic states (2 atoms): 33 s on 8 vCPUs (AMD EPYC).", "HSE06-D3(BJ) single point, with a search for lower electronic states, 2 runs (104 to 106 atoms): 1,030 to 2,272 s each on 16 vCPUs (Intel Xeon, Intel Xeon Platinum 8488C).", "ωB97M-V single point, with a search for lower electronic states, 2 runs (104 to 106 atoms): 4,583 to 6,242 s each on 16 vCPUs (AMD EPYC, Intel Xeon).", "r²SCAN+rVV10 force constants by finite differences in the DFT code, 2 runs (104 to 106 atoms): 1,090 to 1,219 s each on 16 vCPUs (AMD EPYC, Intel Xeon).", "r²SCAN+rVV10 force constants by finite differences in the DFT code (2 atoms): 20 s on 8 vCPUs (AMD EPYC)."]}